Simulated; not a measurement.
{"formula": "YbMn2", "space_group": "Ama2", "property": "Bader charges", "method": {"name": "r²SCAN, with Bader's analysis of the density", "program": "our DFT code", "known_error": "In our tests on over 100 crystals, our DFT code's and VASP's mean charges of an element differed by 0.01 e in the median, and by about 0.3 e at most, in perchlorates, where our DFT code's match a calculation with all the electrons."}, "notes": ["Sites are numbered by element in the order of the structure's list, and are given only where an element's atoms differ by 0.05 e or more.", "A Bader charge is not an oxidation state: in a salt it's usually smaller, and in an alloy it also counts how the atoms share the space.", "Our own script averages the atoms' charges, and gives any maximum of the density on a bond between two like atoms of a non-metal or metalloid to those atoms.", "Electrons between the atoms, as in an electride, count as an atom's unless the density has a maximum there.", "The values leave out spin–orbit coupling.", "The remaining notes are on the crystal's structure and ground state.", "r²SCAN binds trivalent Yb too weakly, by about 0.6 eV for each Yb atom beyond its usual error, and divalent YbCl₂ by 0.4, in our tests against measurement. It also puts Yb's filled 4f levels too high, which narrows the gap of a compound of divalent Yb or closes it.", "A non-collinear magnetic order, of which none was calculated, may be lower.", "r²SCAN can give a metal moments that are too large, or that the real one lacks, and can choose the wrong order.", "r²SCAN's large moments on Mn made several metals' volumes over 5% too large in our tests."], "caution": "The crystal's structure or ground state is in some doubt; see the notes after the results.", "structure": {"cell": {"a": 9.012, "b": 9.665, "c": 5.557}, "sites": [["Yb", "8c", 0.0627, 0.1661, 0], ["Mn", "4a", 0, 0, 0.4752], ["Mn", "4b", 0.25, 0.1608, 0.5185], ["Mn", "4b", 0.25, 0.4098, 0.7458], ["Mn", "4b", 0.25, 0.4189, 0.2537]], "relaxed_in": "r²SCAN", "starting_structure": "a calculated one from the Materials Project"}, "values": {"mean_charges_e": {"Yb": 1.16, "Mn": -0.58}, "charges_of_unlike_sites_e": {"Mn1": -0.58, "Mn2": -0.58, "Mn3": -0.61, "Mn4": -0.56}, "mean_basin_volumes_Å3": {"Yb": 17.8, "Mn": 21.3}}, "ground_state": {"method": "r²SCAN", "program": "our DFT code", "energy_above_hull_meV_per_atom": 0, "magnetic_order": "antiferromagnetic"}, "notes_on_the_results": {"notes": ["The remaining notes are on the crystal's structure and ground state.", "The crystal's relaxation began in space group P6_3/mmc with 12 atoms in the primitive cell, and didn't keep that symmetry.", "Spin–orbit coupling takes the ground state's density of states at the Fermi level from 1.07 to 1.67 per eV per atom. So large a change may come from a sharp peak, and is then unreliable."]}, "run_times": {"this_property": ["Our DFT code, r²SCAN single point with Bader charges (24 atoms, 180 k-points, spin-polarised): 9.0 min on 16 vCPUs (AMD EPYC)."]}}